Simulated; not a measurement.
{"formula": "Ba2MnTeO6", "space_group": "Fm-3m", "property": "surface energy and band edges", "of": {"face": "(1 1 0)", "termination": "2 O, with Ba2MnTeO2 at 1.37 Å beneath it as cut"}, "method": {"name": "r²SCAN+U (U = 1.7 eV on Mn) on a slab, with HSE06 for the band edges that are marked so", "program": "dft", "known_error": "Magnets with a gap are untested, and on ten faces of other crystals ionisation energies were on average 0.8 eV too low in r²SCAN and 0.4 eV off in HSE06, and up to 1.7 and 1.1 too low. No slab in those tests had a U."}, "notes": ["The slab was started in the crystal's magnetic order, and no other was tried at the face.", "The moments are sizes, for each element's outermost atoms, however deep those lie. Each is within a sphere whose radius is about 0.4 of its atom's shortest bond, so a change in that bond at the face changes the value by that alone.", "The cut parts a slightly buckled plane of atoms, and a face that ends in the whole plane can have very different values.", "The cut breaks 25.1 Ba–O (2.91 Å) and 8.4 Mn–O (2.18 Å) bonds per nm², for the two new faces together.", "With a U, the d or f electrons at a face may have several states, and no other was sought.", "The slab is bare and stoichiometric. A learned potential (PET-OMat) chose its cut and starting positions, from which r²SCAN+U relaxed it, with its middle held. A reconstruction may have been missed.", "The values leave out spin–orbit coupling.", "The remaining notes are on the crystal's structure and ground state.", "In our tests on oxides of divalent Mn or Ni, the gap in r²SCAN with a U was mostly too narrow, by up to 1.8 eV.", "r²SCAN+U can choose the wrong magnetic order, or give one to a crystal that really has none."], "values": {"surface_energy_J_per_m2": 1.14, "ionisation_energy_eV": 5.28, "electron_affinity_eV": 3.72, "ionisation_energy_hse06_eV": 5.76, "electron_affinity_hse06_eV": 3.44, "gap_at_face_eV": 1.56, "tensile_surface_stress_averaged_over_directions_N_per_m": 0.7, "outer_atoms_move_out_from_slab_middle_A": {"O": -0.16}, "moment_within_spheres_of_topmost_atoms_μB": {"Mn": 3.96}, "their_moment_within_spheres_in_the_crystal_μB": {"Mn": 4.22}}, "structure": {"cell": {"a": 8.233}, "sites": [["Ba", "8c", 0.25, 0.25, 0.25], ["Mn", "4a", 0, 0, 0], ["Te", "4b", 0.5, 0.5, 0.5], ["O", "24e", 0.264, 0, 0]], "relaxed_in": "r²SCAN+U (U = 1.7 eV on Mn)", "starting_structure": "a measured one from the Crystallography Open Database", "slab": {"atoms": 60, "thickness_A": 17.5, "surface_cell": {"a": 5.82, "b": 8.22, "gamma": 90.0}}}, "ground_state": {"method": "r²SCAN+U", "program": "dft", "energy_above_hull_meV_per_atom": 0, "magnetic_order": "antiferromagnetic"}, "run_times": {"this_property": ["The learned potential PET-OMat, first guess at the structure, which DFT may not use (20 atoms): 9 s on 4 vCPUs (AMD EPYC).", "The learned potential PET-OMat, screening and relaxations of candidate slabs, 4 runs: from 64 s (at most 96 atoms, 1 face) to 4.5 min (at most 200 atoms, 2 faces) on 16 vCPUs (AMD EPYC), summing to 10 min.", "r²SCAN+U relaxation in a fixed cell, 6 runs (spin-polarised, cell with vacuum): from 29 s (40 atoms, 9 k-points, 4 steps) to 2.5 min (100 atoms, 6 k-points, 5 steps) on 16 vCPUs (AMD EPYC), summing to 6.8 min.", "r²SCAN+U single point, 12 runs (spin-polarised): from 20 s (40 atoms, 9 k-points, cell with vacuum) to 2.1 min (60 atoms, 100 k-points, cell with vacuum) on 16 vCPUs (AMD EPYC), summing to 11 min.", "r²SCAN+U single point, 3 runs (20 atoms, spin-polarised): from 18 s to 29 s (both of those: 48 k-points) on 4 vCPUs (AMD EPYC), summing to 71 s.", "r²SCAN+U single point with band energies, 3 runs (spin-polarised, cell with vacuum): from 2.0 min (60 atoms, 12 k-points, bands at 22 k-points) to 6.6 min (100 atoms, 8 k-points, bands at 18 k-points) on 16 vCPUs (AMD EPYC), summing to 11 min.", "r²SCAN+U single point with band energies (20 atoms, 32 k-points, bands at 1 k-point, spin-polarised): 18 s on 4 vCPUs (AMD EPYC).", "HSE06 single point, 4 runs (spin-polarised): from 21 s (20 atoms, 32 k-points) to 3.6 min (60 atoms, 6 k-points, cell with vacuum) on 16 vCPUs (AMD EPYC), summing to 8.2 min.", "Together these used 13 vCPU-hours.", "These runs were for 4 cuts of its faces together."]}}